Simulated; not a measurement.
{"formula": "TmMnO3", "space_group": "Pnma", "property": "electric field gradients and quadrupole couplings", "method": {"name": "r²SCAN+U (U = 1.7 eV on Mn)", "program": "our DFT code", "known_error": "In our tests on 74 crystals, none a known magnet or with a U, 83 quadrupole couplings lay typically 10% from the measured ones, but small ones can be far off, and in four salts with nearly degenerate d orbitals Fe's Mössbauer splittings were mostly 1.6 to 3 times too large."}, "notes": ["The gradients are for atoms at rest. Vzz is the tensor's principal value of largest size. A coupling is the size of eQVzz/h, for the isotope's tabulated quadrupole moment Q (Stone, IAEA, INDC(NDS)-0833, 2021). A site's number counts its element's sites in the structure's order.", "The gradients are those of the magnetic state, whose order, uneven filling of the orbitals or slight distortion can give a site a gradient or an asymmetry that the structure's symmetry forbids. Where it makes a site's atoms differ, the largest is given. An NQR line leaves out the hyperfine field of that order, which would split it.", "Any hyperfine field from the 4f moments of Tm is left out.", "The remaining notes are on the crystal's structure and ground state.", "A real form can lie above another if it is made at high pressure or temperature. DFT can also misrank two forms, as r²SCAN puts rutile above anatase, and hcp Co above bcc.", "Tm is calculated as trivalent, with its 4f electrons held in the core, so their moment and levels are left out. Its PAW file is pslibrary's, regenerated with an added f projector that was set by agreement with VASP.", "Tm's empty 4f level may really lie below the conduction band, and narrow the gap.", "In our tests on oxides, the gap in r²SCAN with a U missed measured ones by 0.5 eV on average, and was about as often too wide as too narrow.", "r²SCAN+U can choose the wrong magnetic order, or give one to a crystal that really has none."], "caution": "The crystal's structure or ground state is in some doubt; see the notes after the results.", "structure": {"cell": {"a": 5.778, "b": 7.32, "c": 5.205}, "sites": [["Tm", "4c", 0.0856, 0.25, 0.4806], ["Mn", "4a", 0, 0, 0], ["O", "4c", 0.4546, 0.25, 0.6239], ["O", "8d", 0.1713, 0.5581, 0.6978]], "relaxed_in": "r²SCAN+U (U = 1.7 eV on Mn)", "starting_structure": "a calculated one from the Materials Project"}, "values": {"sites": {"Tm": {"Vzz_1e21_V_per_m2": null}, "Mn": {"Vzz_1e21_V_per_m2": -1.11, "asymmetry": 0.42, "Vzz_axis": "at 61° to its shortest bond (to O)", "isotope": "55Mn", "quadrupole_coupling_size_MHz": 8.86, "highest_NQR_line_MHz": 2.58}, "O1": {"Vzz_1e21_V_per_m2": 5.33, "asymmetry": 0.42, "isotope": "17O", "quadrupole_coupling_size_MHz": 3.3, "highest_NQR_line_MHz": 0.958}, "O2": {"Vzz_1e21_V_per_m2": 5.47, "asymmetry": 0.43, "isotope": "17O", "quadrupole_coupling_size_MHz": 3.39, "highest_NQR_line_MHz": 0.983}}}, "ground_state": {"method": "r²SCAN+U", "program": "our DFT code", "energy_above_hull_meV_per_atom": 30, "magnetic_order_without_4f_moments": "ferromagnetic"}, "notes_on_the_results": {"notes": ["In 10²¹ V/m², Vzz comes out as −17.0 (asymmetry 0.22) at Tm. That isn't given as a value, since the 4f electrons are frozen as a round shell, which leaves out their own gradient.", "By Löwdin's projections, Mn's d orbitals hold 5.06 electrons, and dxy + dx²−y² − (dxz + dyz)/2 − dz² is −0.15, with z along the axis of Vzz. These counts move charge from anions to cations, so they compare only between sites with like neighbours, and to about 0.03 electron. A positive imbalance makes Vzz more positive, but uneven p orbitals, which aren't counted, often outweigh it.", "The remaining notes are on the crystal's structure and ground state.", "The crystal lies 30 meV per atom above another structure of this formula, one from the Materials Project in space group P6_3cm.", "The gap depends on the magnetic order: on the k-points of the final runs in r²SCAN+U, an order with opposed spins at +3.8 meV per Mn has a gap about 0.8 eV wider than the given order's.", "The electrons with a U may settle in several states, and this is the lowest that a search found in this cell."]}, "run_times": {"this_property": ["Our DFT code, r²SCAN+U single point with electric field gradients (20 atoms, 192 k-points, spin-polarised): 22 s on 16 vCPUs (AMD EPYC).", "Our DFT code, r²SCAN+U single point (20 atoms, 192 k-points, spin-polarised): 28 s on 16 vCPUs (AMD EPYC).", "Together these used 13 vCPU-minutes."]}}